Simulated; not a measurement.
{"title": "GaBr₃ leaving (*As)(*Br)GaBr₂, on bare In₀.₅Ga₀.₅As(110) (after 3 Br₂)", "sort": "desorption of a product", "process": "chemical etching, by neutral molecules or atoms in a vacuum, with no ions, light or solvent", "equation": "(*As)(*Br)GaBr₂ → the surface without it + GaBr₃(g)", "notation": "A star marks an atom that is bound to the rest of the solid, a dot a dangling bond, and (g) one molecule or atom in the gas.", "surface": "bare In₀.₅Ga₀.₅As(110). The surface had already been through *Ga + *As + Br₂(g) → *Ga–Br + *As–Br. Then came *GaBr + *As + Br₂(g) → *GaBr–Br + *As–Br. Then came *GaBr₂ + *As + Br₂(g) → *GaBr₂–Br + *As–Br. Each earlier step gave the lowest such product that a search found, whatever its barrier. A freer search of one of those steps ended with another bond broken, and the search for this step didn't start from that form, whatever its energy.", "series": [{"series": "A surface atom desorbs with its end groups (the earlier steps: 3 × Br₂ on one cation; what leaves with it: Br₃)", "what_changes": "the surface and its site", "here": "bare In₀.₅Ga₀.₅As(110); Ga"}, {"series": "A surface atom desorbs with its end groups (the surface: bare In₀.₅Ga₀.₅As(110); the earlier steps: 3 × X₂ on one Ga; what leaves with it: X₃; the atom: Ga)", "what_changes": "the halogen X", "here": "Br"}], "method": {"slab": "The slab was cut from the bulk crystal, with 5 atomic layers and a bare, relaxed back. The lowest 2 are held. For this record DFT relaxed all but the 24 held atoms of the slab's 66 (Ga₁₅In₁₅As₃₀Br₆), in a periodic cell of 10.16 by 14.35 Å at 90° (1.46 nm²) that is 25 Å high. The cell's sides and the held atoms' places were set beforehand, with our DFT code, another plane-wave PAW code.", "dft": "Plane-wave PAW DFT in VASP 6.6.1, with a cutoff of 500 eV, a 2×2 mesh of k-points shifted from Γ by 0.5 and 0.5 of a step, Gaussian smearing of 0.01 eV and a dipole correction. Each gas is one molecule in a box, at the same cutoff. The PAW datasets are VASP's As_GW, As_d, Br_GW, Ga_d and In_d, whose projectors are applied in real space on slabs. Of an element's two, the one with the d shell as valence is for its atoms in the bonds that the search named, those that leave, those bound to N, O or F before the step, and a gas's. Structures were converged on r²SCAN+rVV10's own forces, to 0.045 eV/Å unless a doubt says otherwise, by our optimiser, in which a learned potential only chooses the next point. Each energy is then a single point from a fresh start, with its total moment held at a whole number. Where a closed shell on a slab had orbitals that polarise easily, or a narrow gap, a start with opposed moments was tried too, and a triplet if that won, if the gap was narrow or, in r²SCAN+rVV10, if one atom had filled and empty levels close together. A molecule with a small gap was tried at other total moments. Other methods began from r²SCAN+rVV10's moments, and on a slab kept an open shell's total. The lowest state is given, and that search can miss a lower one. The values in HSE06-D3(BJ), rev-vdW-DF2 and RPBE are such single points on r²SCAN+rVV10's structures, and not those methods' own minima or saddles. RPBE has no dispersion term, so can put a state that dispersion binds, as it does a large adsorbed molecule, far too high. Short launches in RPBE start each run, seed its spins, and print the charges of r²SCAN+rVV10's orbitals, which they then hold still. Their energies and forces, of which VASP can warn, aren't used. HSE06's exact exchange is on VASP's coarser grid (PRECFOCK = Fast), which by an estimate puts about 1% of such cases off by 0.02 to 0.05 eV, or over 10% of a small value.", "search": "Paths were searched with the potential PET-MAD (PET-MAD-S 1.6, learned from r²SCAN without spin), with D3(BJ) added. From 1 choice of reacting atoms it relaxed 80 poses with the bonds half made, tried to climb from 2 of them to saddles, and drove the bonds from 10 other starts, and found 10 paths, repeats included. One of the lowest paths was then tried in DFT. A lower path, or another reaction altogether, may exist. Beside those counts, a second search from 23 new starts, with another learned potential, offered DFT no further path. The lowest product was also sought by a second search, from new starts.", "zero_point_terms": "They are harmonic, from the vibrations of 10 atoms at and around the reacting bonds, with all the others held. DFT's are from central differences of 0.03 Å, which soften the turning of an X–H, so that a free H₂'s or HF's reads up to about 200i cm⁻¹. "}, "known_errors": ["This sort of step hasn't been checked against measurements. Where 17 saddles from the same search were set against experiments, mostly for small molecules on silicon and metals, r²SCAN+rVV10's energy from the gas was off by 0.38 eV on average (70% of their mean size), and too low in 16. These checks, and any counts of repeated searches, are from calculations in our DFT code, another code. The quickest 26 of 28 steps that were searched afresh in both codes had the same sort of outcome, though in one a search found only a part of the path. Their r²SCAN+rVV10 barriers and other energies differed by a mean 0.018 eV (under 2%), and by at most 0.05 eV but for two reaction energies (0.13 and 0.28 eV), whose searches probably found different products. The other 2 weren't compared.", "In a random 44 steps with a whole barrier, a harder search from another seed moved that by a mean 0.04 eV (3%), and lowered no highest saddle by over 0.05 eV, but in two it found only a barrier 0.3 or 0.5 eV (5 or 48%) higher. Of eight with a partial or stray path, it lowered one by 1.05 eV (75% of those barriers' mean). Of 11 with no barrier, it gave a saddle in one. ", "Energies are electronic ones, extrapolated to no smearing, with no zero-point, thermal or entropy terms and no spin–orbit coupling. They hold for this slab and coverage, and the slab's size wasn't varied for this case.", "A surface that earlier steps prepared may not be in its lowest form. "], "doubts": ["The alloy is modelled as ordered, with alternate cube planes of In and Ga, so that the two alternate along the face's chains."], "reacting_bonds": {"mechanism_searched": "The reacting Ga atom and its Br₃ are drawn away from every atom that holds them. They may rest on others before they desorb.", "site_and_mechanism": "directly", "bonds_to_break": ["Ga55–As49", "Br65–In52"]}, "outcome": "No saddle was found. The atoms were dragged into the product's bonding, and fell out of it when they were let go. So as far as it was followed, the step needs only the rise to the products apart. The rest of the way to the gas wasn't calculated.", "values": [{"quantity": "rise with no saddle", "definition": "The energy of the products apart less that of the surface before the step. r²SCAN+rVV10 found no saddle on the way. The other methods didn't test for one.", "eV": {"r²SCAN+rVV10": 1.12, "HSE06-D3(BJ)": 1.43, "rev-vdW-DF2": 0.98, "RPBE": -0.24}, "agreement": "The slab's 3 methods with dispersion span 0.45 eV, or 40% of r²SCAN+rVV10's value. RPBE, without dispersion, has the opposite sign to r²SCAN+rVV10.", "zero_point_term_to_add_eV": {"r²SCAN+rVV10": -0.02}}, {"quantity": "largest rise", "definition": "Each method's own largest rise from one state to a later one, between the reactants and the products, among the states that it calculated. In r²SCAN+rVV10 it's from the surface before the step to the products apart.", "eV": {"r²SCAN+rVV10": 1.12, "HSE06-D3(BJ)": 1.43, "rev-vdW-DF2": 0.98, "RPBE": 0.0}, "agreement": "The slab's 3 methods with dispersion span 0.45 eV, or 40% of r²SCAN+rVV10's value.", "zero_point_term_to_add_eV": {"r²SCAN+rVV10": -0.02}}, {"quantity": "reaction energy", "definition": "The energy of the products apart less that of the surface before the step. It's negative where the step releases energy. The surface after is the lowest of 2 relaxed forms.", "eV": {"r²SCAN+rVV10": 1.12, "HSE06-D3(BJ)": 1.43, "rev-vdW-DF2": 0.98, "RPBE": -0.24}, "agreement": "The slab's 3 methods with dispersion agree on the sign, and span 0.45 eV, or 40% of r²SCAN+rVV10's value. RPBE, without dispersion, has the opposite sign to r²SCAN+rVV10.", "zero_point_term_to_add_eV": {"r²SCAN+rVV10": -0.02}}], "notes": ["A separate search over sites and conformers found no product of this equation alone that lies more than 0.05 eV below this path's."], "states": {"about": "All of these are r²SCAN+rVV10's, unless a key names another method. An atom's number is its place in the cell, and a bonded neighbour is any atom within about 1.3 times the sum of the covalent radii, which at a saddle can be a mere contact. Energies count from the surface before the step, with any arriving gas far away. A slab's gap and edges are those of the whole thin slab at its k-points, surface states and underside included, so they aren't the material's own. Those points omit Γ, so they can overstate even the slab's gap, and serve only to compare states. Where a molecule has no bound empty level, its LUMO is a state of its box. The dipole is the whole cell's, and is positive where its positive end is on top. Bader's charges are from VASP's smooth valence density, in basins that critic2 found, and in tests lay up to 0.23 e from those of our DFT code (about 6% of Si's, and 10% of H's). ", "in_order": [{"state": "the surface before the step", "is": "a minimum", "energy_eV": 0.0, "lengths_Å": {"Ga55–As49": 2.53, "Br65–In52": 2.82}, "bonded_neighbours_Å": {"As49": "Br62 2.44, Ga44 2.52, Ga55 2.53, In52 2.66", "In52": "As60 2.59, As37 2.63, As49 2.66, Br65 2.82", "Ga55": "Br63 2.29, Br61 2.31, Br65 2.47, As49 2.53", "Br65": "Ga55 2.47, In52 2.82"}, "bader_charges_e": {"As49": -0.23, "In52": 0.85, "Ga55": 1.23, "Br65": -0.51}, "gap_eV": {"r²SCAN+rVV10": 1.52, "HSE06-D3(BJ)": 1.96}, "band_edges_from_the_vacuum_eV": {"r²SCAN+rVV10": {"highest_filled": -5.97, "lowest_empty": -4.44}, "HSE06-D3(BJ)": {"highest_filled": -6.17, "lowest_empty": -4.21}}, "dipole_e_Å": -0.46}, {"state": "the path's start", "is": "a minimum", "energy_eV": 0.0, "lengths_Å": {"Ga55–As49": 2.52, "Br65–In52": 2.82}}, {"state": "the path's end", "is": "no minimum, but the point to which the atoms were dragged", "energy_eV": 0.7, "lengths_Å": {"Ga55–As49": 4.27, "Br65–In52": 4.93}}, {"state": "the surface after the step", "is": "a minimum", "bonded_neighbours_Å": {"As49": "Br62 2.46, Ga44 2.49, In52 2.62", "In52": "As60 2.58, As37 2.60, As49 2.62"}, "bader_charges_e": {"As49": -0.09, "In52": 0.71}, "gap_eV": {"r²SCAN+rVV10": 1.51, "HSE06-D3(BJ)": 1.92}, "band_edges_from_the_vacuum_eV": {"r²SCAN+rVV10": {"highest_filled": -5.53, "lowest_empty": -4.02}, "HSE06-D3(BJ)": {"highest_filled": -5.71, "lowest_empty": -3.79}}, "dipole_e_Å": -0.1}, {"state": "the leaving gas", "is": "a molecule of GaBr₃", "bonded_neighbours_Å": {"Ga55": "Br65 2.25, Br63 2.25, Br61 2.25", "Br65": "Ga55 2.25"}, "bader_charges_e": {"Ga55": 1.33, "Br65": -0.44}, "homo_lumo_gap_eV": {"r²SCAN+rVV10": 4.69, "HSE06-D3(BJ)": 5.52}}]}, "structures": {"about": "Positions in Å of the reacting groups and the atoms that hold them, with the vacuum along +z. The minima and saddles are r²SCAN+rVV10's. The slab is periodic in its plane, so two bonded atoms may be printed a cell apart.", "the path's start": "As37 9.35 -1.22 12.58; Ga44 10.35 3.62 12.39; As49 9.80 2.53 14.59; In52 10.59 -0.01 14.55; Ga55 8.36 2.24 16.64; As60 13.12 -0.18 15.07; Br61 6.10 1.78 16.51; Br62 11.63 3.39 15.95; Br63 8.77 3.85 18.22; Br65 9.50 0.11 17.16", "the surface after the step": "As37 9.35 -1.24 12.50; Ga44 10.30 3.44 12.52; As49 9.48 2.56 14.70; In52 10.59 0.23 14.25; As60 13.03 -0.10 15.04; Br62 11.33 3.58 15.98"}, "run_times": ["search for the lowest product with the learned potential PET-MAD and D3(BJ), 5 runs (62 to 66 atoms): 62 to 157 s each on 16 vCPUs (AMD EPYC, Intel Xeon).", "r²SCAN+rVV10 relaxation in VASP, with the learned potential PET-MAD choosing the steps, 13 runs (60 to 66 atoms): 522 to 1,704 s each on 32 vCPUs (AMD EPYC, Intel Xeon).", "r²SCAN+rVV10 single point in VASP, after a rough start in RPBE, 16 runs (60 to 66 atoms): 596 to 4,336 s each on 32 vCPUs (AMD EPYC, Intel Xeon).", "r²SCAN+rVV10 relaxation of a molecule in VASP, with the learned potential PET-MAD choosing the steps, 3 runs (2 to 4 atoms): 223 to 371 s each on 8 vCPUs (AMD EPYC, Intel Xeon).", "r²SCAN+rVV10 single point of a molecule in VASP, after a rough start in RPBE, 3 runs (2 to 4 atoms): 137 to 199 s each on 8 vCPUs (AMD EPYC, Intel Xeon).", "relaxations with the learned potential PET-MAD and D3(BJ) (66 atoms): 70 s on 8 vCPUs (AMD EPYC).", "search for the step's paths with the learned potential PET-MAD and D3(BJ) (66 atoms): 154 s on 16 vCPUs (Intel Xeon).", "starts for a second search with the learned potential PET-MAD and D3(BJ) (66 atoms): 94 s on 8 vCPUs (AMD EPYC).", "searches for saddles and their ends with a learned potential, and not DFT (66 atoms): 10 s on one shared H100.", "r²SCAN+rVV10 search for saddles and their ends in VASP, with the learned potential PET-MAD choosing the steps (66 atoms): 11,992 s on 32 vCPUs (AMD EPYC).", "first guesses at the step's saddles with the learned potential PET-MAD and D3(BJ) (66 atoms): 98 s on 16 vCPUs (AMD EPYC).", "relaxations with a learned potential, and not DFT (62 atoms): 3 s on one shared H100.", "checks of the proposed structures with the learned potential PET-MAD and D3(BJ) (66 atoms): 28 s on 8 vCPUs (AMD EPYC).", "rev-vdW-DF2 single point of a molecule in VASP, after a rough start in RPBE (4 atoms): 69 s on 8 vCPUs (Intel Xeon).", "RPBE single point of a molecule in VASP, after a rough start in RPBE (4 atoms): 26 s on 8 vCPUs (Intel Xeon).", "HSE06-D3(BJ) single point of a molecule in VASP, after a rough start in RPBE (4 atoms): 38 s on 8 vCPUs (Intel Xeon).", "rev-vdW-DF2 single point in VASP, after a rough start in RPBE, 2 runs (62 to 66 atoms): 327 to 904 s each on 32 vCPUs (AMD EPYC, Intel Xeon).", "RPBE single point in VASP, after a rough start in RPBE, 2 runs (62 to 66 atoms): 322 to 632 s each on 32 vCPUs (AMD EPYC).", "HSE06-D3(BJ) single point in VASP, after a rough start in RPBE, 2 runs (62 to 66 atoms): 2,261 to 3,481 s each on 32 vCPUs (AMD EPYC, Intel Xeon).", "r²SCAN+rVV10 force constants by finite differences in VASP, 2 runs (62 to 66 atoms): 4,879 to 10,379 s each on 32 vCPUs (AMD EPYC, Intel Xeon).", "r²SCAN+rVV10 force constants by finite differences in VASP (4 atoms): 1,352 s on 8 vCPUs (Intel Xeon)."]}